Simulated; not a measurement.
{"formula": "Rb3Ta2AsS11", "space_group": "Cc", "property": "relaxed structure and formation energy", "method": {"name": "r²SCAN+rVV10", "program": "dft", "known_error": "On compounds with a large volume per atom in our tests, it missed measured formation enthalpies by 0.06 eV per atom and volumes by 1.7% on average. Its competing phases and elements may have used any of our builds. Put on one zero, their energies agreed within 0.13 meV per atom in nine of ten, but about one magnetic run in fifty ended in another state."}, "notes": ["A learned potential took the relaxation's first steps, and DFT finished it. No distortion of lower symmetry was looked for, except any that an order of spins or orbitals brings, so the crystal may be unstable against one.", "The values with spin–orbit coupling rest on a further run, with no atom moved. All the others leave it out.", "The hull is built from a list of measured and predicted phases of these elements, in the same method. Most of those were relaxed by a learned potential and then loosely by DFT, which in a few left the potential's cell as it was.", "In our tests the cohesive energies of 22 transition metals missed by 0.4 eV per atom on average, and a compound carries its elements' errors in proportion.", "A label such as Rb1 counts that element's sites, in the structure's order.", "The formation energy is relative to bcc Rb, bcc Ta, grey As and orthorhombic S₈.", "Our list of phases has no other structure of this formula, so none was compared.", "The gap in r²SCAN+rVV10 is typically 20 to 30% too narrow, by our tests."], "values": {"formation_energy_eV_per_atom": -1.0, "energy_above_hull_meV_per_atom": 0, "cohesive_energy_eV_per_atom": 4.3, "band_gap_eV": 2.1, "gap_is_direct": false, "least_direct_gap_eV": 2.18, "density_g_per_cm3": 3.96, "volume_Å3_per_atom": 25.83, "magnetic_order": "none", "formation_energy_with_spin_orbit_eV_per_atom": -0.997, "band_gap_with_spin_orbit_eV": 2.08, "least_direct_gap_with_spin_orbit_eV": 2.16, "dimensions_of_bonding": 3, "is_polar": true, "nearest_neighbours_Å": {"S–S": 2.07, "Ta–S": 2.22, "As–S": 2.24, "Rb–S": 3.2}, "neighbours": {"Rb1": "11 S at 3.30 to 4.06 Å and 1 Ta at 4.02 Å [1 more S at 4.23 Å]", "Rb2": "11 S at 3.30 to 3.97 Å and 1 As at 3.89 Å [1 more S at 4.25 Å]", "Rb3": "10 S at 3.20 to 3.95 Å and 1 As at 3.43 Å [2 more S at 4.32 to 4.35 Å]", "Ta1": "7 S at 2.22 to 2.77 Å [distorted TaS₇ pentagonal bipyramid]", "Ta2": "7 S at 2.22 to 2.84 Å [distorted TaS₇ pentagonal bipyramid]", "As": "3 S (1 at 2.24, 1 at 2.25 and 1 at 2.29 Å) and 2 Rb at 3.43 and 3.89 Å", "S1 and S4": "1 Ta at 2.22 Å and 4 Rb at 3.20 to 3.49 Å", "S2": "1 S at 2.09 Å, 1 Ta at 2.45 Å (S–S–Ta 65°) and 3 Rb (1 at 3.39, 1 at 3.43 and 1 at 3.94 Å)", "S3": "1 As at 2.25 Å, 1 Ta at 2.48 Å (As–S–Ta 106°) and 2 Rb at 3.30 and 3.47 Å", "S5": "1 S at 2.09 Å, 2 Ta at 2.48 and 2.84 Å and 4 Rb at 3.43 to 3.95 Å", "S6 and S8": "1 S at 2.07 to 2.08 Å, 1 Ta at 2.45 to 2.47 Å (S–S–Ta 65 to 66°) and 2 Rb at 3.27 to 3.46 Å", "S7": "1 S at 2.07 Å, 2 Ta at 2.46 and 2.77 Å and 2 Rb at 3.46 and 3.55 Å", "S9": "1 S at 2.08 Å, 2 Ta at 2.51 and 2.64 Å and 2 Rb at 3.70 and 3.90 Å", "S10 and S11": "1 As at 2.24 to 2.29 Å, 1 Ta at 2.49 to 2.54 Å (As–S–Ta 90 to 92°) and 3 Rb at 3.57 to 4.06 Å"}, "shortest_distances_of_other_pairs_Å": {"Ta–Ta": 3.55}, "lowest_mixture_of_other_formulas": [{"formula": "RbTaS5", "space_group": "P2_1/c", "share_of_atoms": 0.412, "formation_energy_eV_per_atom": -0.972, "structure_is_by_analogy": true}, {"formula": "RbAsS3", "space_group": "P2_1", "share_of_atoms": 0.294, "formation_energy_eV_per_atom": -0.645, "structure_is_by_analogy": true}, {"formula": "RbTaS3", "space_group": "Pnma", "share_of_atoms": 0.294, "formation_energy_eV_per_atom": -1.33, "structure_is_by_analogy": true}], "energy_above_that_mixture_meV_per_atom": -19}, "measured": ["Measured at 100 K: a = 14.440 Å, b = 12.801 Å, c = 9.569 Å and β = 99.29° (Bera et al., Journal of the American Chemical Society, 2008; COD 4101694). The relaxed volume is 0.6% larger. In the measured cell, the relaxed fractional coordinates put every atom within 0.04 Å of its measured place.", "Measured: optical gap 2.21 eV (powder, electronic absorption spectroscopy).", "Measured: volume 25.67 Å³/atom (100 K, diffraction)."], "structure": {"cell": {"a": 14.492, "b": 12.793, "c": 9.602, "beta": 99.45}, "sites": [["Rb", "4a", 0, 0.0655, 0], ["Rb", "4a", 0.1175, 0.4188, 0.7573], ["Rb", "4a", 0.2478, 0.0782, 0.6701], ["Ta", "4a", 0.1998, 0.2303, 0.2773], ["Ta", "4a", 0.3851, 0.2928, 0.091], ["As", "4a", 0.4656, 0.1568, 0.8296], ["S", "4a", 0.0317, 0.1672, 0.681], ["S", "4a", 0.0959, 0.3047, 0.074], ["S", "4a", 0.1177, 0.3424, 0.4293], ["S", "4a", 0.1328, 0.0826, 0.3308], ["S", "4a", 0.202, 0.2085, 0.0217], ["S", "4a", 0.2986, 0.4566, 0.0359], ["S", "4a", 0.3052, 0.4057, 0.2415], ["S", "4a", 0.332, 0.2509, 0.473], ["S", "4a", 0.3658, 0.1673, 0.3024], ["S", "4a", 0.3997, 0.3151, 0.8379], ["S", "4a", 0.4012, 0.1032, 0.0196]], "relaxed_in": "r²SCAN+rVV10", "before_relaxation": {"source": "a measured one from the Crystallography Open Database", "space_group": "Cc", "cell": {"a": 14.44, "b": 12.801, "c": 9.569, "beta": 99.29}, "sites": [["Rb", "4a", 0, 0.0663, 0], ["Rb", "4a", 0.1193, 0.4194, 0.7569], ["Rb", "4a", 0.2507, 0.0773, 0.6703], ["Ta", "4a", 0.2014, 0.2295, 0.277], ["Ta", "4a", 0.3872, 0.2915, 0.0916], ["As", "4a", 0.4683, 0.1561, 0.8298], ["S", "4a", 0.0332, 0.1669, 0.6801], ["S", "4a", 0.0978, 0.3037, 0.073], ["S", "4a", 0.1197, 0.3425, 0.4296], ["S", "4a", 0.1335, 0.0831, 0.33], ["S", "4a", 0.2045, 0.2077, 0.0213], ["S", "4a", 0.3, 0.4543, 0.0349], ["S", "4a", 0.306, 0.4042, 0.241], ["S", "4a", 0.3334, 0.2501, 0.4741], ["S", "4a", 0.3675, 0.1667, 0.303], ["S", "4a", 0.4019, 0.3134, 0.838], ["S", "4a", 0.4046, 0.1026, 0.0206]]}}, "notes_on_the_results": {"notes": ["Through its 7 S, Ta1 shares a face with 1 Ta, and a corner with 1 As. Through its 7 S, Ta2 shares a face with 1 Ta, and an edge with 1 As. Through its 3 S, As shares an edge with 1 Ta, and a corner with 1 Ta. That count leaves out Rb.", "The relaxed crystal is itself among the listed phases, one from the Materials Project, and the Materials Project or the COD lists a sample in its space group.", "No moments survive from a start with parallel spins.", "The band gap is indirect, from Γ to a point near k = (0.85, 0, −0.58). The least direct gap lies at a point near k = (0.71, 0.02, 0.39). Here k is in the reciprocal axes of the conventional cell."]}, "run_times": {"relaxation_and_ground_state": ["The learned potential PET-MAD, first guess at the structure, which DFT may not use (34 atoms): 19 s on 4 vCPUs (AMD EPYC).", "r²SCAN+rVV10 single point, 2 runs (34 atoms): 17 s (12 k-points, spin-polarised) and 20 s (48 k-points) on 16 vCPUs (AMD EPYC).", "r²SCAN+rVV10 single point (34 atoms, 8 k-points): 19 s on 4 vCPUs (AMD EPYC).", "r²SCAN+rVV10 relaxation (34 atoms, 12 k-points, 7 steps): 25 s on 16 vCPUs (AMD EPYC).", "r²SCAN+rVV10 single point with band energies, 3 runs (34 atoms, 12 k-points): from 30 s (bands at 44 k-points) to 54 s (bands at 59 k-points) on 16 vCPUs (AMD EPYC), summing to 2.1 min.", "r²SCAN+rVV10+SOC single point with band energies (34 atoms, 8 k-points, bands at 14 k-points): 50 s on 16 vCPUs (AMD EPYC).", "Together these used 65 vCPU-minutes."]}}